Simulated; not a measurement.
{"material": "amorphous Lu₀.₇Hf₀.₃O₁.₆₅ on Si", "family": "amorphous insulators on silicon, germanium and other cubic channels", "design": {"channel": "Si", "host": "Lu", "guest": "Hf", "share": 0.3, "nitrogen": 0}, "what": "one cell of amorphous Lu₀.₇Hf₀.₃O₁.₆₅", "formula": "Hf11Lu26O61", "method": "Quenched from the melt with the learned potential PET-MAD, which also gave the vibrations, and relaxed with its cell in r²SCAN (our DFT code). The gap with vibrations is from one snapshot, so its difference from the gap at rest is noisy. A gap is at Γ. It passes over one filled level for every 20 anions, and up to as many empty ones that are spread over fewer than ten atoms. The optical permittivity is from r²SCAN in VASP.", "check_against_measurements": {"summary": "This method failed its check, against internal photoemission from one group on 12 channels and photoemission from seven groups on silicon. Between channels, a change in the insulator's conduction edge over the channel's valence edge was 0.68 eV off (root mean square), where 0.5 was allowed and predicting no change gives 0.70. A change of insulator was 0.69 eV off for electrons, against 0.64, and 0.87 for holes, against 0.92. Without silica, both were about twice as far off as predicting no change. Against internal photoemission, the conduction edges of insulators other than silica lay 0.5 eV too low on silicon, on average, and 0.5 eV too high on germanium. Barriers for holes were 0.7 eV too high on average, and Al₂O₃'s and HfO₂'s on silicon 0.9 to 2.3 eV too high. Nine of the alloy channels weren't compared, SiGe among them. The channel's gap, which the barrier for electrons subtracts, is unchecked, as are the density, the permittivity and the bonds.", "properties": {}}, "caveats": ["By our own rule, a cell is partly crystallised if its cations' strongest Bragg peak is over half a perfect crystal's. Glassy ones have 0.15 to 0.4 of it, and some lie between.", "The hybrid's gaps of these glasses can miss those of real films by about 2 eV either way. Silica's is 9.9 eV against a measured 8.9 (Afanas'ev and Stesmans, 2000)."], "quench_ps": 14.7, "partly_crystallised": true, "density_g_cm3": 9.468, "optical_permittivity_zz": 3.847, "gap_ev": {"r2scan": 4.081, "hse06": 5.264, "dielectric_dependent_pbe0": 6.093, "dielectric_dependent_pbe0_with_vibrations": 5.912}, "cations": {"Hf": {"anions_around": 6.091, "median_bond_angstrom": 2.104}, "Lu": {"anions_around": 6.462, "median_bond_angstrom": 2.241}}, "largest_force_left_ev_angstrom": 0.01, "structure_from_learned_potential": {"lattice_angstrom": [[10.962, 0.0, 0.0], [0.0, 10.962, 0.0], [0.0, 0.0, 10.962]], "sites_fractional": [["Hf", 0.6539, 0.362, 0.9653], ["O", 0.0924, 0.1649, 0.2866], ["O", 0.3703, 0.2299, 0.6755], ["Lu", 0.1963, 0.647, 0.7968], ["Hf", 0.166, 0.8245, 0.4675], ["Lu", 0.6233, 0.7116, 0.4252], ["Lu", 0.0445, 0.5906, 0.2922], ["Lu", 0.7499, 0.5938, 0.1578], ["O", 0.8843, 0.4854, 0.2583], ["O", 0.9863, 0.7682, 0.3993], ["O", 0.9019, 0.0656, 0.6323], ["Lu", 0.8682, 0.0349, 0.0046], ["O", 0.9096, 0.8715, 0.9096], ["O", 0.5116, 0.9916, 0.9768], ["O", 0.5454, 0.4852, 0.856], ["Lu", 0.1524, 0.0282, 0.1749], ["Lu", 0.3625, 0.543, 0.5284], ["O", 0.6211, 0.8696, 0.7677], ["Hf", 0.926, 0.464, 0.8766], ["Lu", 0.5806, 0.8747, 0.1322], ["O", 0.3891, 0.3938, 0.4139], ["O", 0.6603, 0.7397, 0.0072], ["O", 0.5085, 0.662, 0.588], ["O", 0.3965, 0.9852, 0.7557], ["Lu", 0.5113, 0.4055, 0.244], ["Hf", 0.9348, 0.6571, 0.58], ["O", 0.1718, 0.8252, 0.9105], ["O", 0.1447, 0.2363, 0.5234], ["Lu", 0.6953, 0.1349, 0.2748], ["Hf", 0.7606, 0.7811, 0.845], ["Hf", 0.874, 0.8666, 0.2678], ["O", 0.2442, 0.6589, 0.4058], ["Lu", 0.2555, 0.0875, 0.6184], ["O", 0.387, 0.5459, 0.16], ["Hf", 0.4951, 0.2592, 0.5357], ["Hf", 0.473, 0.8335, 0.659], ["O", 0.756, 0.9813, 0.1458], ["Lu", 0.4724, 0.6189, 0.9817], ["O", 0.7782, 0.6058, 0.8338], ["O", 0.131, 0.4157, 0.2455], ["Lu", 0.9709, 0.3234, 0.1683], ["O", 0.0026, 0.9188, 0.1379], ["O", 0.5065, 0.4214, 0.6221], ["O", 0.8595, 0.7945, 0.6808], ["O", 0.6178, 0.283, 0.3906], ["Lu", 0.6573, 0.5198, 0.6989], ["Lu", 0.3218, 0.7148, 0.2267], ["O", 0.4875, 0.7847, 0.2978], ["O", 0.3233, 0.884, 0.5486], ["O", 0.7586, 0.3789, 0.7998], ["O", 0.133, 0.075, 0.7813], ["O", 0.0984, 0.984, 0.527], ["Lu", 0.9682, 0.1357, 0.4549], ["O", 0.2764, 0.2848, 0.9349], ["Lu", 0.3862, 0.3799, 0.7972], ["Lu", 0.4299, 0.957, 0.3848], ["O", 0.9783, 0.5375, 0.7078], ["O", 0.7652, 0.5872, 0.5372], ["O", 0.618, 0.2572, 0.1263], ["O", 0.3805, 0.7447, 0.8044], ["O", 0.5662, 0.8902, 0.5086], ["O", 0.4017, 0.792, 0.0577], ["O", 0.3493, 0.2887, 0.1811], ["O", 0.7582, 0.1173, 0.8734], ["O", 0.5166, 0.0416, 0.2311], ["Lu", 0.5735, 0.0773, 0.8061], ["O", 0.9162, 0.7012, 0.153], ["Hf", 0.1152, 0.2156, 0.9001], ["Hf", 0.0409, 0.7577, 0.0282], ["O", 0.8398, 0.0079, 0.3715], ["Lu", 0.0632, 0.3906, 0.6063], ["O", 0.0175, 0.5259, 0.4739], ["Lu", 0.4429, 0.1581, 0.0677], ["O", 0.7231, 0.7691, 0.2687], ["O", 0.8875, 0.3073, 0.5442], ["O", 0.1033, 0.7527, 0.6328], ["Lu", 0.8108, 0.2128, 0.7019], ["O", 0.8257, 0.4156, 0.0298], ["O", 0.2449, 0.4907, 0.671], ["Lu", 0.0061, 0.9317, 0.7068], ["O", 0.5984, 0.4939, 0.0794], ["O", 0.0623, 0.3863, 0.9939], ["O", 0.6402, 0.5356, 0.3227], ["O", 0.2754, 0.0434, 0.0294], ["O", 0.1545, 0.6675, 0.139], ["O", 0.3048, 0.5326, 0.917], ["O", 0.0292, 0.6184, 0.9157], ["Hf", 0.3434, 0.9051, 0.9206], ["O", 0.8519, 0.2465, 0.3003], ["O", 0.9991, 0.3054, 0.784], ["Lu", 0.2418, 0.4349, 0.0766], ["O", 0.5201, 0.2448, 0.9008], ["O", 0.6254, 0.1765, 0.6377], ["Lu", 0.2405, 0.277, 0.3514], ["O", 0.3741, 0.1367, 0.4495], ["O", 0.0188, 0.1508, 0.042], ["Lu", 0.7859, 0.4084, 0.4062], ["O", 0.2412, 0.9008, 0.3039]]}, "structure_after_r2scan": {"lattice_angstrom": [[10.915, 0.267, -0.236], [0.267, 10.998, 0.31], [-0.236, 0.31, 10.961]], "sites_fractional": [["Hf", 0.6565, 0.3668, 0.9668], ["O", 0.0941, 0.1691, 0.2862], ["O", 0.3894, 0.2175, 0.6821], ["Lu", 0.1803, 0.6373, 0.7955], ["Hf", 0.1669, 0.8262, 0.4653], ["Lu", 0.6217, 0.7099, 0.4272], ["Lu", 0.0424, 0.5896, 0.2942], ["Lu", 0.7423, 0.6071, 0.1619], ["O", 0.8824, 0.4857, 0.2578], ["O", 0.9876, 0.768, 0.4019], ["O", 0.9152, 0.0671, 0.6432], ["Lu", 0.863, 0.035, 0.0046], ["O", 0.9038, 0.8747, 0.9121], ["O", 0.4904, 0.0005, 0.9699], ["O", 0.5432, 0.4927, 0.8522], ["Lu", 0.1421, 0.0313, 0.175], ["Lu", 0.3622, 0.5401, 0.5289], ["O", 0.622, 0.8722, 0.7654], ["Hf", 0.9291, 0.4561, 0.878], ["Lu", 0.571, 0.8817, 0.1254], ["O", 0.3864, 0.3956, 0.4132], ["O", 0.6607, 0.7462, 0.0082], ["O", 0.5075, 0.6572, 0.593], ["O", 0.3953, 0.9797, 0.7464], ["Lu", 0.513, 0.4072, 0.2413], ["Hf", 0.938, 0.6608, 0.5786], ["O", 0.156, 0.8225, 0.8945], ["O", 0.1477, 0.2382, 0.5229], ["Lu", 0.6946, 0.1349, 0.2752], ["Hf", 0.7634, 0.7793, 0.8451], ["Hf", 0.8714, 0.8681, 0.2668], ["O", 0.2445, 0.6615, 0.4043], ["Lu", 0.2619, 0.0849, 0.6153], ["O", 0.3879, 0.5521, 0.1555], ["Hf", 0.4991, 0.2586, 0.5336], ["Hf", 0.4732, 0.8279, 0.6617], ["O", 0.7492, 0.9847, 0.144], ["Lu", 0.4645, 0.6262, 0.9743], ["O", 0.7777, 0.603, 0.8348], ["O", 0.1297, 0.4196, 0.246], ["Lu", 0.9716, 0.3221, 0.1718], ["O", 0.0023, 0.9142, 0.1412], ["O", 0.5138, 0.4143, 0.6221], ["O", 0.8717, 0.7911, 0.6883], ["O", 0.6183, 0.2812, 0.389], ["Lu", 0.6549, 0.5239, 0.6969], ["Lu", 0.3218, 0.7175, 0.2246], ["O", 0.4857, 0.791, 0.2912], ["O", 0.3251, 0.8824, 0.5441], ["O", 0.763, 0.3777, 0.799], ["O", 0.1578, 0.0634, 0.7904], ["O", 0.1023, 0.9841, 0.5293], ["Lu", 0.969, 0.1358, 0.4601], ["O", 0.2853, 0.2821, 0.9349], ["Lu", 0.3905, 0.3784, 0.7958], ["Lu", 0.428, 0.9578, 0.3806], ["O", 0.9968, 0.5398, 0.7158], ["O", 0.7683, 0.5948, 0.5416], ["O", 0.6132, 0.2606, 0.1263], ["O", 0.3783, 0.7478, 0.808], ["O", 0.5659, 0.8823, 0.5086], ["O", 0.3888, 0.8004, 0.0518], ["O", 0.3504, 0.2944, 0.1825], ["O", 0.7469, 0.1153, 0.8699], ["O", 0.5141, 0.0454, 0.2277], ["Lu", 0.5589, 0.0874, 0.7979], ["O", 0.9121, 0.705, 0.1519], ["Hf", 0.1299, 0.2002, 0.9105], ["Hf", 0.0358, 0.7561, 0.0265], ["O", 0.8476, 0.0071, 0.3698], ["Lu", 0.0656, 0.385, 0.6125], ["O", 0.016, 0.5264, 0.4782], ["Lu", 0.437, 0.1678, 0.0612], ["O", 0.724, 0.7708, 0.2757], ["O", 0.89, 0.3076, 0.5484], ["O", 0.11, 0.749, 0.6296], ["Lu", 0.8133, 0.2101, 0.7073], ["O", 0.8322, 0.3972, 0.0276], ["O", 0.2478, 0.4847, 0.6688], ["Lu", 0.0199, 0.9207, 0.7166], ["O", 0.6047, 0.4979, 0.0785], ["O", 0.0697, 0.3764, 0.9974], ["O", 0.6344, 0.5385, 0.3251], ["O", 0.2551, 0.0531, 0.0246], ["O", 0.1544, 0.6642, 0.1424], ["O", 0.3049, 0.5293, 0.9149], ["O", 0.0225, 0.6141, 0.9263], ["Hf", 0.3226, 0.9158, 0.9073], ["O", 0.8494, 0.2471, 0.3036], ["O", 0.0062, 0.2971, 0.7891], ["Lu", 0.2389, 0.4419, 0.0784], ["O", 0.5274, 0.2513, 0.9004], ["O", 0.6355, 0.1695, 0.6323], ["Lu", 0.243, 0.2775, 0.3509], ["O", 0.3791, 0.1363, 0.4518], ["O", 0.0116, 0.1481, 0.0397], ["Lu", 0.7851, 0.4051, 0.4033], ["O", 0.2401, 0.9017, 0.3028]]}, "run_times": ["r²SCAN and HSE06 on the channel's crystal in our DFT code (8 atoms): 26 s on 16 vCPUs (Intel Xeon).", "melt, quench and vibrations of the glass with PET-MAD, 6 runs (98 atoms): 1,496 to 2,487 s each on 4 vCPUs (AMD EPYC, Intel Xeon).", "r²SCAN relaxation of the glass in our DFT code, 6 runs (98 atoms): 164 to 827 s each on 16 vCPUs (AMD EPYC, Intel Xeon).", "levels of the glass in our DFT code, once with HSE06 and twice with dielectric-dependent PBE0, 6 runs (98 atoms): 479 to 1,295 s each on 16 vCPUs (AMD EPYC, Intel Xeon).", "melt and quench of the insulator on the channel with PET-MAD, 10 runs (210 atoms): 460 to 1,315 s each on 16 vCPUs (AMD EPYC, Intel Xeon).", "r²SCAN relaxation of the stack in our DFT code, 10 runs (210 atoms): 131 to 316 s each on 16 vCPUs (AMD EPYC, Intel Xeon)."]}